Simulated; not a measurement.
{"formula": "CsAtO3", "space_group": "R3m", "property": "effective masses", "method": {"name": "r²SCAN without spin–orbit coupling or phonons, as the bare bands' conductivity masses, averaged over each edge's carriers at 300 K", "program": "The DFT code and BoltzTraP2 26.3.1", "known_error": "Without spin–orbit coupling, masses in compounds of Tl, Pb, Bi, Po or At can be far off, and in our tests on two lead chalcogenides were about four times the measured ones or more."}, "notes": ["A carrier's mass is the harmonic mean over directions.", "The distance to the next band is the least at one k-point, among the states within 0.1 eV of the edge.", "Spin–orbit coupling on its heavy atoms can change the masses markedly.", "Coordinates of k are in the reciprocal axes of the conventional cell.", "The remaining notes are on the crystal's structure and ground state.", "Nearly all the compounds of At from which the hull is built are copies of like elements' compounds, so a missing competing phase is likelier than usual.", "Spin–orbit coupling, left out unless a result names it, is strong in At. In our r²SCAN tests it raised four astatides' formation energies by 0.2 eV per At atom, lowered KAtF₄'s by as much, and narrowed the astatides' gaps by up to 0.9 eV.", "The gap in r²SCAN is typically 20 to 30% too narrow, by our tests.", "With spin–orbit coupling a gap in r²SCAN is usually too narrow, so it needn't be nearer the real one than the gap without."], "structure": {"cell": {"a": 6.51, "c": 7.967}, "sites": [["Cs", "3a", 0, 0, 0], ["At", "3a", 0, 0, 0.4853], ["O", "9b", 0.1488, 0.8512, 0.3625]], "relaxed_in": "r²SCAN", "starting_structure": "a guess, made by putting other elements into another crystal's structure, with its cell estimated from like compounds, by learned potentials and a fit to DFT's volumes"}, "values": {"electron_mass_mₑ": 0.5, "electron_masses_by_direction_mₑ": {"in the ab plane": 0.54, "along c": 0.44}, "electron_density_of_states_mass_mₑ": 0.83, "effective_density_of_conduction_states_at_300_K_per_cm3": 1.9e+19, "conduction_bottom_at": "zone-boundary point k = (0, 1, 0.5)", "distance_to_the_next_conduction_band_eV": 0.0, "hole_mass_mₑ": 0.73, "hole_masses_by_direction_mₑ": {"in the ab plane": 0.95, "along c": 0.5}, "hole_density_of_states_mass_mₑ": 0.71, "effective_density_of_valence_states_at_300_K_per_cm3": 1.5e+19, "valence_top_at": "zone-boundary point k = (0, 1, 0.5)", "distance_to_the_next_valence_band_eV": 0.46}, "ground_state": {"method": "r²SCAN", "program": "dft", "energy_above_hull_meV_per_atom": 0, "magnetic_order": "none"}, "notes_on_the_results": {"notes": ["Two bands meet at the conduction bottom, to within 5 meV."]}, "run_times": {"this_property": ["r²SCAN single point with band energies, 6 runs (5 atoms, 108 k-points): from 11 s (bands at 56 k-points) to 45 s (bands at 320 k-points) on 4 vCPUs (Intel Xeon), summing to 2.5 min.", "BoltzTraP2, band interpolation and Boltzmann transport (5 atoms, 3 bands, 455 irreducible k-points): 34 s on 4 vCPUs (AMD EPYC).", "Together these used 12 vCPU-minutes."]}}